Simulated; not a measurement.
{"formula": "Ca2YIn3", "space_group": "P4/mmm", "property": "relaxed structure and formation energy", "method": {"name": "r²SCAN", "program": "dft", "known_error": "On alloys and other crystals with few anions or none in our tests, it missed measured formation enthalpies by 0.05 eV per atom and volumes by 1.5% on average. Its competing phases and elements may have used one too. Put on one zero, their energies agreed within 0.13 meV per atom in nine of ten, but about one magnetic run in fifty ended in another state."}, "notes": ["A learned potential took the relaxation's first steps, and DFT finished it. No distortion of lower symmetry was looked for, except any that an order of spins or orbitals brings, so the crystal may be unstable against one.", "The hull is built from a list of measured and predicted phases of these elements, in the same method. Most of those were relaxed by a learned potential and then loosely by DFT, which in a few left the potential's cell as it was.", "In our tests the cohesive energies of 22 transition metals missed by 0.4 eV per atom on average, and a compound carries its elements' errors in proportion.", "The states at the Fermi level are averaged over about 0.1 eV.", "A label such as In1 counts that element's sites, in the structure's order.", "The formation energy is relative to fcc Ca, hcp Y (ferromagnetic in r²SCAN, unlike the real metal; the moments lower that metal by about 40 meV per Y atom) and tetragonal In.", "Our list of phases has no other structure of this formula, so none was compared."], "structure": {"cell": {"a": 3.806, "c": 11.444}, "sites": [["Ca", "2g", 0, 0, 0.3315], ["Y", "1a", 0, 0, 0], ["In", "1d", 0.5, 0.5, 0.5], ["In", "2h", 0.5, 0.5, 0.1596]], "relaxed_in": "r²SCAN", "before_relaxation": {"source": "a calculated one from the Alexandria database", "space_group": "P4/mmm", "cell": {"a": 3.836, "c": 11.371}, "sites": [["Ca", "2g", 0, 0, 0.3336], ["Y", "1a", 0, 0, 0], ["In", "1d", 0.5, 0.5, 0.5], ["In", "2h", 0.5, 0.5, 0.161]]}}, "values": {"formation_energy_eV_per_atom": -0.591, "energy_above_hull_meV_per_atom": 7, "cohesive_energy_eV_per_atom": 3.17, "band_gap_eV": 0.0, "states_at_fermi_level_per_eV_per_atom": 0.39, "unenhanced_sommerfeld_coefficient_mJ_per_K2_per_mol_of_atoms": 0.93, "density_g_per_cm3": 5.14, "volume_Å3_per_atom": 27.63, "magnetic_order": "none", "dimensions_of_bonding": 3, "is_polar": false, "nearest_neighbours_Å": {"Y–In": 3.25, "Ca–In": 3.31}, "neighbours": {"Ca": "8 In (4 at 3.31 and 4 at 3.33 Å), 1 Y at 3.79 Å and 5 Ca (4 at 3.81 and 1 at 3.86 Å)", "Y": "8 In at 3.25 Å, 2 Ca at 3.79 Å and 4 Y at 3.81 Å", "In1": "8 Ca at 3.31 Å", "In2": "4 Y at 3.25 Å, 4 Ca at 3.33 Å and 1 In at 3.65 Å"}, "lowest_mixture_of_other_formulas": [{"formula": "CaIn", "space_group": "I4/mmm", "share_of_atoms": 0.667, "formation_energy_eV_per_atom": -0.586, "structure_is_from": "the Materials Project"}, {"formula": "YIn", "space_group": "Cmcm", "share_of_atoms": 0.333, "formation_energy_eV_per_atom": -0.621, "structure_is_by_analogy": true}], "energy_above_that_mixture_meV_per_atom": 7}, "notes_on_the_results": {"notes": ["The YIn in the mixture lies 17 meV per atom below a measured form, which is in space group Pm-3m (COD 1539397).", "The relaxed crystal is itself among the listed phases, one from Alexandria.", "No lower state came from starting with parallel or opposed spins."]}, "run_times": {"relaxation_and_ground_state": ["The learned potential PET-MAD, first guess at the structure, which DFT may not use (6 atoms): 13 s on 4 vCPUs (AMD EPYC).", "r²SCAN single point, 10 runs: from 7 s (6 atoms, 243 k-points, light settings) to 16 s (12 atoms, 98 k-points, spin-polarised, light settings) on 4 vCPUs (AMD EPYC), summing to 97 s.", "r²SCAN single point (12 atoms, 128 k-points, spin-polarised, light settings): 10 s on 16 vCPUs (AMD EPYC).", "r²SCAN relaxation (6 atoms, 256 k-points, 5 steps): 20 s on 4 vCPUs (AMD EPYC).", "r²SCAN single point with band energies (6 atoms, 256 k-points, bands at 126 k-points): 15 s on 4 vCPUs (AMD EPYC).", "Together these used 12 vCPU-minutes."]}}